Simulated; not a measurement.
{"material": "amorphous SiO₂/largely crystalline HfO₂ with an oxide layer of 50% Ca and 50% Y", "family": "dipole layers between amorphous silica and largely crystalline hafnia", "design": {"dopant": "Ca", "codopant": "Y", "share": 50}, "added_cations_1e14_per_cm2": {"Ca": 3.63, "Y": 3.63}, "method": "Learned potentials made this structure. NEP89 quenched the two films, and PET-MAD relaxed them, and then, with every mass set to 25 u, melted the middle of the stack at 5000 K, held it at 3200 K for 4.5 ps, cooled it to 1400 K in 9 ps and then to 100 K, and relaxed it. r²SCAN at 500 eV (PAW, Γ point, dipole correction) then relaxed it for up to 12 steps, towards 0.12 eV/Å. Atoms tagged 0 stayed where the potentials put them, and those tagged 2 moved as one body. The undoped stacks' and crystalline oxides' values were calculated beforehand in the DFT code, with the same PAW files. A threshold shift is the vacuum step of a blank, which is the same stack with a layer of HfO₂, less this stack's.", "check_against_measurements": "This method missed its check: for six elements, differences between mean shifts were 0.32 V off, where 0.25 was allowed and predicting no change gives 0.44. That supports a large change's direction, and not its size. The other quantities are unchecked. No measured shift was compared for Ca. Measured with Y alone, in other stacks: −0.14 V for 0.1 nm of its oxide, and −0.22 V for 0.7 nm (Zheng et al., IEEE Transactions on Electron Devices, 2022).", "limits": "There is no silicon channel, gate metal or fixed charge, and the layer was put at the interface by hand. The potentials have no explicit long-range electrostatics. PET-MAD's energies favour large dipoles more than r²SCAN's do, so it probably exaggerates differences between layers. The slab's free faces can set its gap. The melt's height is fixed by an assumed volume for each oxide, which the added thickness mostly repeats.", "note": "This is one small glass. Its step scatters from glass to glass by 0.6 to 1.2 V, depending on the layer, so only the mean of many is a prediction. A state's shares are as the DFT code divides it among the atoms, and another division would give other shares.", "zero_of_the_shifts": "The blank only adds HfO₂ to HfO₂, which should shift nothing, yet its vacuum step lies 0.26 ± 0.05 V from that of the stack with no layer, for an unknown cause. So the zero of these shifts is unsure by about that much, and those from the blank were mostly more negative than the measured ones.", "threshold_shift_of_all_cells_V": {"mean": -0.735, "standard_error": 0.08, "cells": 128, "mean_from_the_stack_with_no_layer": -0.47}, "r2SCAN": {"vacuum_step_hafnia_less_silica_eV": -1.527, "slab_gap_eV": 3.838, "highest_filled_state_shares": {"Si": 0.04, "O": 0.95, "Hf": 0.0, "Y": 0.01, "Ca": 0.0}, "lowest_empty_state_shares": {"Si": 0.0, "O": 0.45, "Hf": 0.55, "Y": 0.0, "Ca": 0.0}, "threshold_shift_V": -0.013, "largest_force_left_eV_per_angstrom": 0.106, "dopants": {"Ca": {"effective_coordination_number": 5.42, "oxygen_bond_angstrom": 2.362, "share_of_its_oxygens_on_Si": 0.48, "share_of_its_oxygens_on_Hf": 0.57}, "Y": {"effective_coordination_number": 5.29, "oxygen_bond_angstrom": 2.279, "share_of_its_oxygens_on_Si": 0.53, "share_of_its_oxygens_on_Hf": 0.47}}, "Si_O_Si_bridges": 42, "oxygens_on_one_Si": 12, "O_O_bonds": 0}, "structure_from_the_learned_potentials": {"cell_angstrom": [10.5, 10.5, 30.0], "elements": "Si O Si O O O O Si Si Si O Si Si O O O O O Si O O O Si Si O O Si O O Si Si O Si O O O O O Si O O Si O O O O O Si Si O O O O Si Si O O O O O O Si Si O O O O Si O Si O O O Hf Hf O Hf Hf O Hf Hf O O O O O O O O O Hf Hf Hf O O O O O O O Hf Hf Hf Hf O O O O Hf O O O Hf O O Hf O O O O O Hf O O O O O Hf O O O O Hf O Hf Hf Hf Hf O O O O O Hf Y O O O Y Ca O O O Y O Y Ca O O Ca O Ca", "tags": "111110010000110110011101010101100001001110000101001011000001110010111011222111211211211111222111121211121212111112122212112122121112111112111221111111111111111111", "positions_angstrom": [[7.391, 6.673, 10.324], [8.438, 6.056, 13.661], [1.437, 2.567, 10.737], [4.772, 10.466, 13.959], [7.003, 0.612, 9.744], [4.228, 0.771, 6.427], [3.615, 0.023, 8.782], [0.517, 6.607, 10.512], [8.544, 1.323, 6.543], [1.654, 8.799, 7.047], [7.317, 7.693, 6.524], [6.32, 3.353, 6.579], [5.055, 8.007, 11.521], [7.914, 2.854, 10.322], [10.498, 6.438, 8.968], [6.152, 6.794, 11.356], [8.383, 7.931, 10.542], [3.289, 8.769, 6.878], [4.272, 9.977, 7.396], [5.914, 9.335, 11.55], [2.29, 9.25, 14.312], [9.165, 9.074, 12.816], [1.027, 1.058, 6.258], [6.568, 2.187, 9.618], [3.034, 5.487, 8.444], [5.231, 2.472, 10.511], [7.544, 6.204, 7.167], [0.4, 8.155, 11.053], [8.376, 9.32, 8.407], [4.36, 3.487, 11.448], [8.924, 5.324, 12.317], [3.107, 3.1, 7.553], [0.102, 6.146, 7.388], [7.594, 2.522, 5.994], [7.888, 10.376, 6.127], [8.11, 5.386, 10.93], [9.104, 5.886, 6.86], [1.35, 9.315, 8.589], [3.899, 9.092, 14.185], [9.562, 10.344, 10.48], [2.032, 6.188, 10.715], [2.081, 4.222, 8.088], [1.308, 1.248, 7.864], [0.946, 4.78, 7.081], [2.177, 1.953, 5.48], [10.432, 2.563, 11.374], [8.712, 1.345, 8.187], [8.786, 2.506, 11.685], [7.343, 9.203, 7.127], [6.665, 4.953, 6.586], [5.041, 3.593, 12.914], [1.139, 9.95, 6.0], [8.116, 1.314, 12.477], [3.438, 6.061, 9.947], [8.544, 0.18, 9.311], [5.803, 9.532, 7.519], [6.145, 2.661, 8.057], [0.892, 7.412, 6.739], [7.179, 6.339, 8.746], [10.385, 5.794, 11.792], [1.437, 3.604, 9.472], [1.826, 4.938, 15.642], [2.012, 0.276, 8.975], [4.918, 3.121, 5.742], [2.771, 2.941, 11.673], [10.025, 1.533, 5.898], [1.738, 0.998, 10.37], [9.449, 8.904, 11.273], [4.293, 4.9, 10.666], [3.613, 2.255, 6.253], [4.105, 7.536, 10.205], [8.629, 3.774, 12.733], [2.035, 9.582, 22.671], [9.041, 7.911, 23.801], [0.302, 5.474, 22.193], [8.996, 6.59, 18.24], [9.031, 2.457, 21.533], [0.416, 0.422, 19.214], [9.051, 4.485, 22.699], [3.687, 5.743, 18.226], [5.507, 7.91, 20.15], [7.292, 6.666, 23.929], [8.111, 9.36, 17.955], [7.24, 1.001, 21.388], [5.54, 1.519, 23.376], [2.222, 7.154, 18.321], [3.819, 8.917, 20.554], [8.541, 3.865, 15.511], [5.442, 9.695, 18.686], [5.562, 1.683, 19.568], [3.782, 0.183, 23.208], [7.284, 0.183, 23.22], [5.539, 7.919, 23.795], [3.804, 6.276, 20.27], [3.809, 3.544, 21.178], [1.073, 5.766, 14.497], [0.075, 8.981, 20.048], [3.794, 9.105, 24.511], [9.038, 1.225, 19.661], [9.042, 1.515, 23.391], [9.162, 9.647, 16.227], [2.072, 2.72, 17.535], [3.824, 0.28, 19.466], [3.802, 5.478, 22.191], [2.46, 4.218, 18.665], [2.041, 1.519, 23.373], [7.261, 6.211, 20.211], [2.03, 7.012, 21.995], [8.903, 2.459, 16.811], [3.784, 1.031, 21.378], [0.374, 1.07, 21.406], [7.238, 1.435, 17.534], [2.037, 2.58, 21.565], [5.552, 4.491, 22.688], [0.604, 4.765, 16.753], [0.281, 0.181, 23.218], [5.532, 7.011, 21.989], [3.792, 6.664, 23.932], [5.652, 2.953, 15.612], [0.287, 9.101, 24.52], [2.219, 9.734, 18.899], [7.256, 0.244, 19.332], [7.281, 9.104, 24.52], [4.297, 8.511, 15.68], [2.051, 4.489, 22.69], [0.292, 6.66, 23.938], [7.324, 3.534, 21.143], [7.307, 5.475, 22.191], [0.251, 3.589, 20.997], [8.32, 3.91, 18.262], [7.336, 8.867, 20.359], [5.541, 9.584, 22.659], [5.54, 2.499, 17.532], [0.286, 6.372, 20.324], [7.177, 5.497, 18.22], [9.03, 7.657, 19.967], [5.564, 2.581, 21.582], [2.038, 7.914, 23.8], [10.278, 8.076, 15.628], [3.156, 5.646, 16.274], [2.091, 1.696, 19.529], [9.045, 7.008, 21.993], [9.035, 9.578, 22.674], [1.97, 7.956, 20.092], [7.067, 10.121, 13.198], [7.096, 6.135, 16.281], [3.762, 1.51, 17.489], [5.381, 4.363, 18.198], [6.146, 8.396, 16.704], [1.932, 8.721, 16.609], [5.466, 6.979, 18.34], [4.215, 7.974, 12.95], [0.176, 2.304, 17.872], [9.453, 6.013, 15.738], [2.318, 3.32, 15.551], [6.787, 4.378, 14.379], [0.738, 7.849, 13.518], [7.434, 9.194, 15.206], [9.192, 0.986, 15.544], [3.954, 2.102, 14.293], [0.257, 10.188, 17.391], [10.481, 4.719, 18.871]]}, "structure_after_r2SCAN": {"cell_angstrom": [10.5, 10.5, 30.0], "elements": "Si O Si O O O O Si Si Si O Si Si O O O O O Si O O O Si Si O O Si O O Si Si O Si O O O O O Si O O Si O O O O O Si Si O O O O Si Si O O O O O O Si Si O O O O Si O Si O O O Hf Hf O Hf Hf O Hf Hf O O O O O O O O O Hf Hf Hf O O O O O O O Hf Hf Hf Hf O O O O Hf O O O Hf O O Hf O O O O O Hf O O O O O Hf O O O O Hf O Hf Hf Hf Hf O O O O O Hf Y O O O Y Ca O O O Y O Y Ca O O Ca O Ca", "tags": "111110010000110110011101010101100001001110000101001011000001110010111011222111211211211111222111121211121212111112122212112122121112111112111221111111111111111111", "positions_angstrom": [[7.376, 6.686, 10.316], [8.388, 5.961, 13.626], [1.429, 2.558, 10.716], [4.699, 10.33, 13.935], [7.0, 0.606, 9.736], [4.228, 0.771, 6.427], [3.615, 0.023, 8.782], [0.512, 6.602, 10.496], [8.544, 1.323, 6.543], [1.654, 8.799, 7.047], [7.317, 7.693, 6.524], [6.32, 3.353, 6.579], [5.004, 8.047, 11.426], [7.921, 2.858, 10.273], [10.498, 6.438, 8.968], [6.114, 6.853, 11.296], [8.391, 7.921, 10.554], [3.289, 8.769, 6.878], [4.272, 9.977, 7.396], [5.838, 9.386, 11.515], [2.191, 9.142, 14.198], [9.174, 9.049, 12.827], [1.027, 1.058, 6.258], [6.57, 2.18, 9.6], [3.034, 5.487, 8.444], [5.221, 2.475, 10.47], [7.544, 6.204, 7.167], [0.405, 8.142, 11.048], [8.376, 9.32, 8.407], [4.349, 3.494, 11.391], [8.88, 5.274, 12.27], [3.107, 3.1, 7.553], [0.102, 6.146, 7.388], [7.594, 2.522, 5.994], [7.888, 10.376, 6.127], [8.026, 5.365, 10.922], [9.104, 5.886, 6.86], [1.35, 9.315, 8.589], [3.799, 8.972, 14.084], [9.568, 10.326, 10.471], [2.027, 6.185, 10.727], [2.081, 4.222, 8.088], [1.308, 1.248, 7.864], [0.946, 4.78, 7.081], [2.177, 1.953, 5.48], [10.43, 2.536, 11.341], [8.712, 1.345, 8.187], [8.786, 2.467, 11.629], [7.343, 9.203, 7.127], [6.665, 4.953, 6.586], [5.014, 3.562, 12.858], [1.139, 9.95, 6.0], [8.085, 1.271, 12.382], [3.424, 6.076, 9.928], [8.544, 0.18, 9.311], [5.803, 9.532, 7.519], [6.145, 2.661, 8.057], [0.892, 7.412, 6.739], [7.179, 6.339, 8.746], [10.331, 5.779, 11.737], [1.428, 3.599, 9.46], [1.752, 4.594, 15.429], [2.012, 0.276, 8.975], [4.918, 3.121, 5.742], [2.771, 2.938, 11.638], [10.025, 1.533, 5.898], [1.737, 0.989, 10.371], [9.459, 8.897, 11.283], [4.288, 4.922, 10.648], [3.613, 2.255, 6.253], [4.078, 7.559, 10.105], [8.643, 3.721, 12.675], [1.868, 9.124, 22.412], [8.874, 7.453, 23.542], [0.135, 5.016, 21.934], [8.845, 6.15, 17.984], [8.86, 2.007, 21.285], [0.238, 0.018, 18.964], [8.883, 4.027, 22.439], [3.552, 5.327, 17.995], [5.337, 7.495, 19.913], [7.125, 6.208, 23.67], [7.975, 8.971, 17.668], [7.074, 0.538, 21.132], [5.372, 1.061, 23.116], [2.102, 6.767, 18.075], [3.639, 8.493, 20.301], [8.489, 3.564, 15.366], [5.286, 9.276, 18.479], [5.381, 1.26, 19.34], [3.615, -0.275, 22.949], [7.116, -0.275, 22.961], [5.371, 7.461, 23.536], [3.65, 5.844, 20.027], [3.638, 3.096, 20.931], [0.999, 5.458, 14.313], [-0.107, 8.55, 19.764], [3.626, 8.647, 24.252], [8.867, 0.826, 19.403], [8.875, 1.057, 23.132], [9.018, 9.28, 15.938], [1.903, 2.314, 17.272], [3.654, -0.137, 19.21], [3.635, 5.02, 21.932], [2.346, 3.783, 18.406], [1.874, 1.061, 23.114], [7.115, 5.757, 19.964], [1.863, 6.554, 21.735], [8.707, 2.062, 16.573], [3.593, 0.585, 21.123], [0.204, 0.615, 21.153], [7.038, 1.009, 17.305], [1.871, 2.13, 21.316], [5.385, 4.033, 22.429], [0.56, 4.436, 16.564], [0.114, -0.277, 22.959], [5.365, 6.553, 21.73], [3.624, 6.206, 23.673], [5.59, 2.656, 15.439], [0.12, 8.643, 24.261], [2.024, 9.328, 18.668], [7.094, -0.18, 19.072], [7.114, 8.646, 24.261], [4.158, 8.257, 15.524], [1.884, 4.031, 22.431], [0.125, 6.202, 23.679], [7.153, 3.077, 20.905], [7.14, 5.017, 21.932], [0.082, 3.14, 20.742], [8.097, 3.459, 18.054], [7.193, 8.418, 20.084], [5.373, 9.126, 22.4], [5.369, 2.096, 17.309], [0.126, 5.923, 20.065], [7.001, 5.073, 17.99], [8.874, 7.207, 19.722], [5.392, 2.13, 21.336], [1.87, 7.456, 23.541], [10.241, 7.749, 15.465], [3.116, 5.258, 16.03], [1.902, 1.285, 19.267], [8.877, 6.55, 21.734], [8.868, 9.12, 22.415], [1.796, 7.526, 19.842], [7.035, 10.087, 13.187], [6.914, 5.754, 16.064], [3.598, 1.104, 17.246], [5.223, 3.953, 18.006], [6.022, 8.002, 16.482], [1.826, 8.447, 16.435], [5.319, 6.572, 18.108], [4.103, 7.925, 12.803], [-0.015, 1.974, 17.6], [9.42, 5.7, 15.617], [2.196, 2.966, 15.31], [6.713, 4.208, 14.302], [0.756, 7.608, 13.409], [7.288, 8.785, 14.975], [8.857, 0.618, 15.24], [3.874, 1.936, 14.048], [0.094, 9.921, 17.1], [10.291, 4.246, 18.633]]}, "run_times": ["melt and quench of 2 cells with the learned potential PET-MAD, 64 runs (162 atoms): 2,284 to 5,014 s each on 4 vCPUs (AMD EPYC, Intel Xeon).", "r²SCAN relaxation, 128 runs (162 atoms): 101 to 951 s each on 16 vCPUs (AMD EPYC, Intel Xeon).", "HSE06 single point, 4 runs (162 atoms): 421 to 576 s each on 16 vCPUs (AMD EPYC)."]}